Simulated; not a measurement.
{"formula": "GaSb", "crystal": "GaSb", "space_group": "F-43m", "property": "how much a point defect lowers the lattice thermal conductivity", "of": {"defect": "Y on Ga's site", "site": "4a (0, 0, 0)", "charge": 0, "unpaired_electrons": 0, "guest's_distance_from_that_site_in_r²SCAN_Å": 2.26, "masses_amu": {"Y": 88.9, "Ga": 69.7}, "1e20_per_cm3_as_percent_of_the_atoms": 0.29}, "series": ["Defects on Ga's site in GaSb, at a charge of 0, as scatterers of heat", "Y on Ga's site in GaSb, at each charge, as a scatterer of heat", "Y on Ga's site in different crystals, at a charge of 0, as a scatterer of heat"], "method": {"programs": "VASP 6.6.1 for the forces, phono3py 4.13 for three-phonon scattering and the Boltzmann equation, FourPhonon 1.3 for four-phonon scattering, and our own scripts for the sum over the three lowest branches, isotope scattering (by Tamura's formula), relaxations, force constants and T-matrix", "steps": ["The defect's spin and starting structure were taken from a separate search of ours in VASP, among several structures. By that search's energies in r²SCAN+rVV10, set against HSE06's band edges, this is its stable charge for Fermi levels from 0 to 0.88 eV above the valence-band top, in a gap of 0.88 eV.", "It was relaxed in r²SCAN in supercells of 64 and 216 sites, and from r²SCAN's structure in HSE06 and in PBEsol in 64, each at that method's own lattice constants. Since one k-point can distort a defect in the small supercell, r²SCAN relaxed it there with 4 symmetric ones, and the force that one alone then leaves was taken out of the other two methods' relaxations. Its distances and stretching constants are given for the large supercell in r²SCAN, and for the small one in the other two.", "In each of those, force constants were calculated for the guest and its first neighbours, and for any far-moved or spin-bearing atoms and their neighbours, by moves of ±0.02 Å, with symmetry used for equivalent atoms. In r²SCAN's small supercell that was done for the nearest 20 atoms, out to about the second neighbours, and every method takes the outer ones' part from there. HSE06 and PBEsol take the change from the small supercell to the large one from r²SCAN. Further out, to about 12 Å, the change in the force constants comes from the defect's strain and the pure crystal's third-order constants.", "Each phonon's rate of scattering is the T-matrix's, which holds to all orders for one defect in an endless crystal (after Mingo and others, 2010). It's averaged over the defect's orientations, multiplied by the concentration, and added to the phonon's other rates. A rate that is given for a frequency is a weighted mean over the phonons within about 12% of it, each scaled to it as the fourth power (or within about 20% and as the square, for the pure crystal's). So near a sharp resonance it can be far from the rate at that very frequency. Mass and bonds interfere, so their separate parts don't add up to the whole. A resonance here is a frequency at which one scattering channel's phase shift rises through an odd multiple of π/2, where that channel scatters as strongly as it can. It may be sharp or very broad, and is counted only if the shift goes on by at least 0.1π before it falls back. The shifts are found with the crystal's spectrum smoothed over about 0.2% of its highest frequency, so a resonance that needs a sharper feature of that spectrum, such as a flat band's edge, isn't counted. In 200 tests on coarser grids of frequencies and wavevectors, 96% gave the same result within 3%. In the others the lowest resonance moved by up to 60%, or was found on only one grid.", "The pure crystal was relaxed in each method, at 0 K and with no thermal expansion. HSE06's was relaxed in r²SCAN with the hybrid's change in the forces and stress added, as found in a supercell of 64 atoms.", "Its harmonic force constants come from moving each atom by ±0.02 Å, in r²SCAN in a supercell of 216 atoms. HSE06's and PBEsol's are those, plus the method's own difference from r²SCAN in 64 atoms. Each supercell has one k-point, away from Γ, and a cutoff of 420 eV. The host's Ga has its d shell in the PAW core. The dipoles' long-range part has VASP's Born charges in PBEsol, and the electronic permittivity in r²SCAN from our DFT code. It's multiplied by 1.07 in HSE06 and 0.92 in PBEsol, as fitted to their distant force constants.", "Its third- and fourth-order constants were fitted to the forces in small, randomly shaken supercells, in r²SCAN and in PBEsol. HSE06 has no fit of its own. It takes r²SCAN's, with the third order multiplied by 1.07, the ratio of the two methods' cubic forces in one shaken supercell.", "The conductivity is the lattice's alone, with three-phonon, four-phonon and natural isotope scattering, and is a mean over directions unless one is named. Relaxation times were summed over a mesh of 29,791 wavevectors, except in the three lowest branches, which our own script summed over 6,000 distinct ones that crowd towards Γ. There the three- and four-phonon rates are interpolated, with the three-phonon ones near Γ calculated on meshes two and four times as fine. For longer waves than were calculated, both are taken to fall as the square of the frequency. What the full solution of the Boltzmann equation adds to the relaxation times' result was taken from a mesh of 9,261 wavevectors, and the tunnelling between branches was added."], "known_error": "This method missed our pass mark against measurements at 300 K. For 11 impurities that give few free carriers, r²SCAN's added thermal resistivity is typically off by a factor of 1.6, either way, where the mark was 1.5. The worst three are off by 2.5 to 3, and the conductivity itself typically by 22%. Of 21 pairs of their samples that differ clearly, 15 are in the right order. A twelfth impurity gave no result. The change in the force constants is cut off beyond the nearest atoms, in every method alike. Against r²SCAN's own forces for a frozen sound wave, on ten dopants, that put the bonds' part of the scattering off by about 10% in the middle of the acoustic band, and by a typical factor of 1.5 (2.7 at worst) at the lowest frequencies tested, either way. Against published calculations of 12 defects, r²SCAN's added resistivity is within 40% for nine. For three shallow dopants it's about two to four times smaller than theirs, which we haven't explained."}, "results": {"r²SCAN": {"mean_conductivity_at_300_K_W_per_m_K": {"pure": 36.0, "1e17 per cm³": 35.7, "1e18 per cm³": 33.4, "1e19 per cm³": 24.0, "1e20 per cm³": 11.1, "1e21 per cm³": 4.23}, "defects_per_cm3_that_lower_it_by": {"a tenth": 1.5e+18, "half": 2.8e+19}, "with_1e20_defects_per_cm3": {"fall_at_300_K_percent": 69, "added_thermal_resistivity_at_300_K_m_K_per_kW": 62, "conductivity_at_300_K_with_part_of_the_scattering_W_per_m_K": {"the change of mass alone": 34.9, "the change of the bonds alone": 11.3}, "other_conductivities_W_per_m_K": {"at 200 K": {"pure": 58.8, "with_defects": 14.6}, "at 400 K": {"pure": 25.2, "with_defects": 9.15}, "at 600 K": {"pure": 15.2, "with_defects": 6.85}, "with boundaries that limit free paths to 20 nm, at 300 K": {"pure": 4.6, "with_defects": 2.72}, "with boundaries that limit free paths to 100 nm, at 300 K": {"pure": 11.0, "with_defects": 4.35}, "with boundaries that limit free paths to 1000 nm, at 300 K": {"pure": 23.4, "with_defects": 6.85}}, "below_which_half_of_the_heat_is_carried_by_relaxation_times_at_300_K": {"frequency_THz": {"pure": 1.2}, "free_path_nm": {"pure": 530}}, "mean_scattering_rates_of_phonons_at_300_K_per_ns": {"0.5 THz": {"by_the_defects": 0.38, "by_their_mass_alone": 0.0015, "by_their_bonds_alone": 0.37, "in_the_pure_crystal": 1.8}, "1.5 THz": {"by_the_defects": 93, "by_their_mass_alone": 0.75, "by_their_bonds_alone": 94, "in_the_pure_crystal": 15}, "2 THz": {"by_the_defects": 110, "by_their_mass_alone": 1.5, "by_their_bonds_alone": 110, "in_the_pure_crystal": 44}, "3 THz": {"by_the_defects": 77, "by_their_mass_alone": 0.17, "by_their_bonds_alone": 84, "in_the_pure_crystal": 50}}}, "lowest_resonance": {"frequency_THz": 1.2}, "the_guest's_neighbours": [{"to": "3 Sb", "distance_Å": 2.95, "stretching_constant_eV_per_Å2": 4.7}, {"to": "3 Ga", "distance_Å": 3.01, "stretching_constant_eV_per_Å2": 2.6}, {"to": "3 Sb", "distance_Å": 3.3, "stretching_constant_eV_per_Å2": 1.3}, {"to": "1 Sb", "distance_Å": 4.56, "stretching_constant_eV_per_Å2": 0.1}], "Ga's_neighbours_in_the_pure_crystal": [{"to": "4 Sb", "distance_Å": 2.66, "stretching_constant_eV_per_Å2": 5.1}], "principal_stiffnesses_against_moving_that_atom_alone_eV_per_Å2": {"Y": [5.5, 8.2, 8.2], "Ga in the pure crystal": [7.9, 7.9, 7.9]}}, "PBEsol": {"mean_conductivity_at_300_K_W_per_m_K": {"pure": 29.6, "1e17 per cm³": 29.3, "1e18 per cm³": 27.3, "1e19 per cm³": 19.6, "1e20 per cm³": 9.48, "1e21 per cm³": 3.75}, "defects_per_cm3_that_lower_it_by": {"a tenth": 1.4e+18, "half": 2.8e+19}, "with_1e20_defects_per_cm3": {"fall_at_300_K_percent": 68, "added_thermal_resistivity_at_300_K_m_K_per_kW": 72, "conductivity_at_300_K_with_part_of_the_scattering_W_per_m_K": {"the change of mass alone": 28.7, "the change of the bonds alone": 9.49}, "other_conductivities_W_per_m_K": {"at 200 K": {"pure": 49.8, "with_defects": 12.7}, "at 400 K": {"pure": 20.4, "with_defects": 7.68}, "at 600 K": {"pure": 11.8, "with_defects": 5.6}, "with boundaries that limit free paths to 20 nm, at 300 K": {"pure": 4.13, "with_defects": 2.35}, "with boundaries that limit free paths to 100 nm, at 300 K": {"pure": 9.46, "with_defects": 3.59}, "with boundaries that limit free paths to 1000 nm, at 300 K": {"pure": 19.6, "with_defects": 5.64}}, "below_which_half_of_the_heat_is_carried_by_relaxation_times_at_300_K": {"frequency_THz": {"pure": 1.2}, "free_path_nm": {"pure": 420}}, "mean_scattering_rates_of_phonons_at_300_K_per_ns": {"0.5 THz": {"by_the_defects": 0.47, "by_their_mass_alone": 0.0018, "by_their_bonds_alone": 0.47, "in_the_pure_crystal": 1.9}, "1.5 THz": {"by_the_defects": 86, "by_their_mass_alone": 1.3, "by_their_bonds_alone": 86, "in_the_pure_crystal": 24}, "2 THz": {"by_the_defects": 130, "by_their_mass_alone": 1.2, "by_their_bonds_alone": 130, "in_the_pure_crystal": 53}, "3 THz": {"by_the_defects": 180, "by_their_mass_alone": 0.2, "by_their_bonds_alone": 180, "in_the_pure_crystal": 98}}}, "lowest_resonance": {"frequency_THz": 1.2}, "the_guest's_neighbours": [{"to": "3 Ga", "distance_Å": 2.94, "stretching_constant_eV_per_Å2": 3.0}, {"to": "3 Sb", "distance_Å": 2.96, "stretching_constant_eV_per_Å2": 4.1}, {"to": "3 Sb", "distance_Å": 3.19, "stretching_constant_eV_per_Å2": 1.7}, {"to": "1 Sb", "distance_Å": 4.62, "stretching_constant_eV_per_Å2": 0.3}], "Ga's_neighbours_in_the_pure_crystal": [{"to": "4 Sb", "distance_Å": 2.65, "stretching_constant_eV_per_Å2": 5.1}], "principal_stiffnesses_against_moving_that_atom_alone_eV_per_Å2": {"Y": [6.3, 8.2, 8.2], "Ga in the pure crystal": [7.7, 7.7, 7.7]}}}, "structure": {"host": {"cell_in_Å": {"r²SCAN": {"a": 6.136}, "PBEsol": {"a": 6.127}}, "sites_in_r²SCAN": [["Ga", "4a", 0.0, 0.0, 0.0], ["Sb", "4c", 0.25, 0.25, 0.25]], "starting_structure": "a calculated one from the Materials Project"}, "the_guest's_place_in_r²SCAN_as_fractions_of_the_cell": [0.788, 0.788, 0.788], "nearby_atoms_in_r²SCAN_in_Å_from_the_guest_with_x_along_a_and_y_in_the_plane_of_a_and_b": [["Y", 0.0, 0.0, 0.0], ["Sb", -0.2, -0.2, 2.94], ["Sb", -0.2, 2.94, -0.2], ["Sb", 2.94, -0.2, -0.2], ["Ga", -1.84, -1.84, 1.52], ["Ga", -1.84, 1.52, -1.84], ["Ga", 1.52, -1.84, -1.84], ["Sb", -3.28, -0.22, -0.21], ["Sb", -0.22, -3.28, -0.21], ["Sb", -0.22, -0.22, -3.28], ["Sb", 2.63, 2.63, 2.63]]}, "notes": {"on all the methods": ["These values are for this defect alone, spread at random, with no clusters or precipitates. The higher concentrations may be far more than the crystal can dissolve.", "In r²SCAN the guest has moved 2.3 Å off the site of the Ga that it replaces, so it isn't a plain substitution, and is more like an interstitial beside a vacancy.", "Spin–orbit coupling is left out.", "In r²SCAN, the added resistivity at 1e20 per cm³ changes by 2.2% without the finest mesh of wavevectors, by relaxation times, and by 1.8% if the second neighbours' own force constants come from the strain alone.", "In the small supercell, one k-point leaves a force of up to 0.16 eV/Å in r²SCAN on the structure that was relaxed with several. So the defect feels its periodic images strongly there, and the other methods' differences from r²SCAN are less sure.", "The pure crystal's band gap closes, or nearly so, at Γ in PBEsol. The supercells' k-points avoid Γ, and have a gap.", "The pure crystal's own force constants and scattering rates were calculated once beforehand, in 258 core-hours, which the runs below leave out."], "on r²SCAN": ["Left free, it lost some of the symmetry of r²SCAN's structure in the small supercell, but gained only 2 meV by that. The single k-point lacks that symmetry too and is the likely cause, so it was relaxed again with the symmetry held, and that is the structure used."], "on HSE06": ["Left free, it lost some of the symmetry of r²SCAN's structure in the small supercell, but gained under 1 meV by that. The single k-point lacks that symmetry too and is the likely cause, so it was relaxed again with the symmetry held, and that is the structure used."], "on PBEsol": ["Left free, it lost some of the symmetry of r²SCAN's structure in the small supercell, but gained only 3 meV by that. The single k-point lacks that symmetry too and is the likely cause, so it was relaxed again with the symmetry held, and that is the structure used."]}, "run_times": ["r²SCAN relaxation in VASP, 3 runs (64 to 216 atoms): 790 to 1,312 s each on 32 vCPUs (Intel Xeon).", "r²SCAN relaxation in VASP (64 atoms): 77 s on 16 vCPUs (AMD EPYC).", "r²SCAN force constants in VASP (64 atoms): 1,659 s on 16 vCPUs (Intel Xeon).", "the change in the force constants, and the supercell's stability, 4 runs: 1 to 2 s each on 4 vCPUs (AMD EPYC).", "r²SCAN force constants in VASP, 4 runs (216 atoms): 1,098 to 2,612 s each on 32 vCPUs (AMD EPYC, Intel Xeon).", "the T-matrix, and the Boltzmann equation in phono3py, 3 runs: 374 to 465 s each on 16 vCPUs (AMD EPYC).", "the scattering's phase shifts, for any resonances, 3 runs: 64 to 66 s each on 16 vCPUs (AMD EPYC).", "HSE06 relaxation in VASP, 2 runs (64 atoms): 662 to 1,065 s each on 16 vCPUs (AMD EPYC, Intel Xeon).", "HSE06 force constants in VASP, 2 runs (64 atoms): 1,286 to 2,683 s each on 16 vCPUs (Intel Xeon).", "PBEsol relaxation in VASP, 2 runs (64 atoms): 172 to 201 s each on 16 vCPUs (Intel Xeon).", "PBEsol force constants in VASP (64 atoms): 635 s on 16 vCPUs (AMD EPYC)."]}